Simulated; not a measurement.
{"formula": "NdAuPb", "space_group": "P6_3/mmc", "property": "Mössbauer parameters", "of": {"nucleus": "197Au"}, "method": {"name": "r²SCAN", "program": "our DFT code", "known_error": "Those of linear gold(I) were 11 to 38% too small, and those of square-planar gold(III) up to 1.9 mm/s off, most of all where the measured one is near zero."}, "notes": ["Spin–orbit coupling is left out, which can move the gradients at and beside Au and Pb. In our tests it moved some heavy elements' by next to nothing, and Bi's in Bi₂Se₃ by over half.", "The line was fitted to shifts from −1.47 to +2.45 mm/s, so one outside that range may be further off.", "The remaining notes are on the crystal's structure and ground state.", "A real form can lie above another if it is made at high pressure or temperature. DFT can also misrank two forms, as r²SCAN puts rutile above anatase, and hcp Co above bcc.", "Nd is calculated as trivalent, with its 4f electrons held in the core, so their moment and levels are left out. Its PAW file is pslibrary's, regenerated with an added f projector that was set by agreement with VASP.", "The ground state's values with spin–orbit coupling are our DFT code's without it, plus the changes that VASP finds in r²SCAN, since our DFT code can't add it with our PAW files that hold 4f electrons in the core."], "structure": {"cell": {"a": 4.809, "c": 7.895}, "sites": [["Nd", "2a", 0, 0, 0], ["Au", "2c", "1/3", "2/3", 0.25], ["Pb", "2d", "1/3", "2/3", 0.75]], "relaxed_in": "r²SCAN", "starting_structure": "a calculated one from the Materials Project"}, "values": {"sites": {"Au": {"isomer_shift_mm_per_s": null, "quadrupole_splitting_mm_per_s": 2.13, "Vzz_1e21_V_per_m2": 20.0, "asymmetry": 0, "Vzz_axis": "along c"}}}, "ground_state": {"method": "r²SCAN", "program": "our DFT code", "energy_above_hull_meV_per_atom": 150, "magnetic_order_without_4f_moments": "none"}, "notes_on_the_results": {"notes": ["The parameters are for atoms at rest. Velocities are for the γ ray of 77.3 keV. The splitting has the sign of eQVzz, for the ground level's tabulated quadrupole moment Q of +547 mb (Stone, IAEA, INDC(NDS)-0833, 2021).", "At Au the isomer shift comes out as +3.24 mm/s.", "By Löwdin's projections in our DFT code, Au's d orbitals hold 9.66 electrons, and dxy + dx²−y² − (dxz + dyz)/2 − dz² is −0.08, with z along the axis of Vzz. These counts move charge from anions to cations, so they compare only between sites with like neighbours, and to about 0.03 electron. A positive imbalance makes Vzz more positive, but uneven p orbitals, which aren't counted, often outweigh it.", "The isomer shift is against a source in Pt, from the density at the nucleus by a straight line that is fitted to the measured shifts of 12 sites. It misses those by nearly a fifth of their range, so the shift isn't given as a value. Any hyperfine field from the 4f moments of Nd is left out.", "The remaining notes are on the crystal's structure and ground state.", "The crystal lies 150 meV per atom above another structure of this formula, one built by analogy with a form of GdAuPb, in space group F-43m."]}, "run_times": {"this_property": ["Our DFT code, r²SCAN single point with electric field gradients (6 atoms, 3,179 k-points): 44 s on 4 vCPUs (Intel Xeon).", "Our DFT code, r²SCAN single point with electric field gradients on a coarser k-mesh as a check (6 atoms, 1,352 k-points): 21 s on 4 vCPUs (Intel Xeon).", "Our DFT code, r²SCAN single point (6 atoms, 700 k-points, spin-polarised): 41 s on 4 vCPUs (AMD EPYC).", "Together these used 7.1 vCPU-minutes."]}}